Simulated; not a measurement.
{"formula": "Gd", "space_group": "Fm-3m", "property": "magnetic moments under pressure", "method": {"name": "r²SCAN, from cells of slightly less and more volume with the shape and atoms relaxed, at 0 K", "program": "dft", "known_error": "In our tests of r²SCAN on three strongly magnetic metals, the net moment's fall with pressure was within 12% of the measured one in two of them, but three times too small in YFe₂, and in 29 crystals whose d ln m/d ln V was 1 or more, another meta-GGA found no magnetic order in half, and typically differed by a factor of two in the rest."}, "notes": ["The remaining notes are on the crystal's structure and ground state.", "r²SCAN can choose the wrong magnetic order in a metal."], "caution": "The crystal's structure or ground state is in some doubt; see the notes after the results.", "structure": {"cell": {"a": 5.184}, "sites": [["Gd", "4a", 0, 0, 0]], "relaxed_in": "r²SCAN", "starting_structure": "a calculated one from the Materials Project"}, "values": {"log_moment_slope_with_log_volume": 0.1, "hydrostatic_bulk_modulus_GPa": 33.7}, "measured": ["Measured on Gd (α, close-packed hexagonal, P63/mmc): bulk modulus 37.9 GPa (300 K).", "Measured on Gd (P63/mmc): bulk modulus 38.3 GPa (298 K, isothermal)."], "ground_state": {"method": "r²SCAN", "program": "dft", "energy_above_hull_meV_per_atom": 64, "magnetic_order": "antiferromagnetic"}, "notes_on_the_results": {"notes": ["With 2% less and more volume (steps of 0.02 in ln V), and the shape and atoms relaxed, in the same magnetic order, the pressure changes by +0.69 and −0.66 GPa, which is a bulk modulus of 33.7 GPa.", "The integral of the spin density's size, which is 8.20 μB per atom, changes by −0.20% when squeezed and by +0.18% when stretched, so d ln m/d ln V is 0.10.", "The remaining notes are on the crystal's structure and ground state.", "Another structure of this formula, a measured one (COD 9010991) in space group P6_3/mmc, lies 64 meV per atom below the crystal.", "In its magnetic order, a distortion strains the crystal by up to 0.5% and shifts atoms by up to 0.08 Å, which is averaged out in the structure that is given."]}, "run_times": {"this_property": ["r²SCAN relaxation in a fixed cell, 5 runs (4 atoms, 1,682 k-points, spin-polarised): from 32 s (1 step) to 49 s (3 steps) on 16 vCPUs (Intel Xeon), summing to 3.2 min."]}}